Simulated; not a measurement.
{"formula": "KLiWBr6", "space_group": "P-31c", "property": "orbital make-up of the electronic states", "method": {"name": "r²SCAN+U+rVV10 (U = 3 eV on W), with Löwdin's projections of the states", "program": "our DFT code", "known_error": "In our tests on eleven compounds of Cr to Ni, VASP's U, which acts on other orbitals than our DFT code's, gave the d states 1 to 9 points more of the valence edge, in one made the lowest empty state another band's, and moved the d states' centre up by up to 0.4 eV and the anion's p down by up to 0.6 in the five where those were compared, while another choice of orbitals often changes a share by 10 to 60% of itself."}, "notes": ["Our DFT code projects the states on free atoms' orbitals, made orthogonal by Löwdin's method, and our own script averages over energy, so counts and shares are approximate.", "A shell's centre is the mean energy of the middle 80% of its filled states, over all its element's atoms, and its marks are the means around their 10% and 90% points. Its count includes its share of the bonds, so a formally empty shell has one too.", "Energies are from the valence-band top, and states are counted down to −17 eV. A shell may have gaps between its marks, so its centre is a mean and needn't be a level. Weight in a distant band can pull a mark far out, and the centre too.", "The U lowers the filled states of the shell that it acts on and raises the empty ones, so these figures depend on its size.", "The shares of the highest filled and the lowest empty state are means over any states that are degenerate with them. Those within 0.3 eV can differ, since a flatter band nearby can outweigh that state.", "The rest of the states lies in shells that aren't named, such as most elements' outer s, or in no orbital, as between the atoms. Most metals' empty p shells aren't projected on, so their neighbours' counts and shares take in part of that weight.", "These states are calculated without spin–orbit coupling, which would split Br 4p and W 5d.", "The remaining notes are on the crystal's structure and ground state.", "The magnetic orders were compared without spin–orbit coupling, which is strong on W, and can change which is lowest.", "r²SCAN+U+rVV10 can choose the wrong magnetic order, or give one to a crystal that really has none."], "caution": "The crystal's structure or ground state is in some doubt; see the notes after the results.", "values": {"filled_shells": {"K 3p": {"electrons_per_atom": 6.0, "centre_eV": -12.47, "lower_mark_eV": -12.5, "upper_mark_eV": -12.4}, "W 5d": {"electrons_per_atom": 4.3, "centre_eV": null, "lower_mark_eV": null, "upper_mark_eV": -0.4}, "Br 4p": {"electrons_per_atom": 5.5, "centre_eV": -2.02, "lower_mark_eV": -3.8, "upper_mark_eV": -0.8}}, "shares_within_0.3_eV_of_the_valence_band_top_percent": {"Br 4p": 65, "W 5d": 33, "the rest": 2}, "shares_within_0.3_eV_of_the_conduction_band_bottom_percent": {"W 5d": 73, "Br 4p": 24, "the rest": 3}, "shares_of_the_highest_filled_state_percent": {"Br 4p": 66, "W 5d": 33, "the rest": 1}, "shares_of_the_lowest_empty_state_percent": {"W 5d": 77, "Br 4p": 17, "the rest": 5}, "other_spins_edge_below_the_valence_band_top_eV": 0.7, "other_spins_edge_above_the_conduction_band_bottom_eV": 1.12, "top_and_bottom_have_opposite_spins": false}, "structure": {"cell": {"a": 6.822, "c": 13.981}, "sites": [["K", "2b", 0, 0, 0], ["Li", "2c", "1/3", "2/3", 0.25], ["W", "2d", "2/3", "1/3", 0.25], ["Br", "12i", 0.0173, 0.3714, 0.6445]], "relaxed_in": "r²SCAN+U+rVV10 (U = 3 eV on W)", "starting_structure": "a calculated one from the Alexandria database"}, "ground_state": {"method": "r²SCAN+U+rVV10", "program": "our DFT code", "energy_above_hull_meV_per_atom": 39, "magnetic_order": "ferromagnetic", "kind_of_order_is_decided_in_this_method": false}, "notes_on_the_results": {"notes": ["Part of W 5d lies far down, among the s bands, which pull its lower mark down to −6.9 eV, and can pull its centre too, which comes out at −3.21 eV, so neither is given as a value.", "The highest energy at which K 3p holds most of the states is −12.40 eV, and the next band begins 7.60 eV above that.", "The remaining notes are on the crystal's structure and ground state.", "The magnetic order is undecided, since the lowest states are too close to rank with confidence.", "The gap depends on the order: in r²SCAN+U+rVV10 and on the same k-points, another state, with opposed spins and no net moment, has a gap that is 0.26 eV wider.", "The electrons with a U may settle in several states, and this is the lowest that a search found in this cell.", "The gap in r²SCAN+U+rVV10 may be too narrow, but a U on Mo or W can also open a gap in a crystal that is really a metal."]}, "run_times": {"this_property": ["Our DFT code, r²SCAN+U+rVV10 single point with density of states (18 atoms, 75 k-points, 400-point k-mesh for the density of states, spin-polarised): 68 s on 16 vCPUs (Intel Xeon)."]}}